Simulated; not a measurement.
{"material": "amorphous SiO₂/largely crystalline HfO₂ with an oxide layer of 50% B and 50% V", "family": "dipole layers between amorphous silica and largely crystalline hafnia", "design": {"dopant": "B", "codopant": "V", "share": 50}, "added_cations_1e14_per_cm2": {"B": 3.63, "V": 3.63}, "method": "Learned potentials made this structure. NEP89 quenched the two films, and PET-MAD relaxed them, and then, with every mass set to 25 u, melted the middle of the stack at 5000 K, held it at 3200 K for 4.5 ps, cooled it to 1400 K in 9 ps and then to 100 K, and relaxed it. r²SCAN at 500 eV (PAW, Γ point, dipole correction) then relaxed it for up to 12 steps, towards 0.12 eV/Å. Atoms tagged 0 stayed where the potentials put them, and those tagged 2 moved as one body. The undoped stacks' and crystalline oxides' values were calculated beforehand in the DFT code, with the same PAW files. A threshold shift is the vacuum step of a blank, which is the same stack with a layer of HfO₂, less this stack's.", "check_against_measurements": "This method missed its check: for six elements, differences between mean shifts were 0.32 V off, where 0.25 was allowed and predicting no change gives 0.44. That supports a large change's direction, and not its size. The other quantities are unchecked. No measured shift was compared for B. No measured shift was compared for V.", "limits": "There is no silicon channel, gate metal or fixed charge, and the layer was put at the interface by hand. The potentials have no explicit long-range electrostatics. PET-MAD's energies favour large dipoles more than r²SCAN's do, so it probably exaggerates differences between layers. The slab's free faces can set its gap. The melt's height is fixed by an assumed volume for each oxide, which the added thickness mostly repeats.", "note": "This is one small glass. Its step scatters from glass to glass by 0.6 to 1.2 V, depending on the layer, so only the mean of many is a prediction. A state's shares are as the DFT code divides it among the atoms, and another division would give other shares.", "zero_of_the_shifts": "The blank only adds HfO₂ to HfO₂, which should shift nothing, yet its vacuum step lies 0.26 ± 0.05 V from that of the stack with no layer, for an unknown cause. So the zero of these shifts is unsure by about that much, and those from the blank were mostly more negative than the measured ones. This layer's mean shift is negative from the blank and positive from the stack with no layer, so the calculation doesn't show which way it moves a threshold.", "threshold_shift_of_all_cells_V": {"mean": -0.164, "standard_error": 0.074, "cells": 119, "mean_from_the_stack_with_no_layer": 0.111}, "r2SCAN": {"vacuum_step_hafnia_less_silica_eV": -1.284, "slab_gap_eV": 1.75, "highest_filled_state_shares": {"O": 0.93, "Si": 0.0, "Hf": 0.05, "B": 0.01, "V": 0.0}, "lowest_empty_state_shares": {"O": 0.28, "Si": 0.01, "Hf": 0.0, "B": 0.01, "V": 0.7}, "threshold_shift_V": -0.396, "largest_force_left_eV_per_angstrom": 0.11, "dopants": {"B": {"effective_coordination_number": 2.96, "oxygen_bond_angstrom": 1.372, "share_of_its_oxygens_on_Si": 0.08, "share_of_its_oxygens_on_Hf": 0.67}, "V": {"effective_coordination_number": 3.72, "oxygen_bond_angstrom": 1.733, "share_of_its_oxygens_on_Si": 0.12, "share_of_its_oxygens_on_Hf": 0.53}}, "Si_O_Si_bridges": 45, "oxygens_on_one_Si": 6, "O_O_bonds": 0}, "structure_from_the_learned_potentials": {"cell_angstrom": [10.5, 10.5, 30.0], "elements": "O O Si O O Si O Si Si O O O Si O O O O O O O O O O Si O O O O O Si Si O Si Si O O O O Si O O O O Si Si O Si Si Si O O Si Si O Si O O O Si O O O Si O Si O O Si O O O Si O O Hf O O O Hf O Hf O O O O O O Hf O O Hf O O O O O Hf O Hf O Hf O Hf O Hf Hf O Hf Hf Hf O Hf O O Hf O O Hf O Hf O Hf O O O O O O O O Hf Hf O Hf O O O O Hf O Hf O O O B O O O O O O O B V O V O B O V O O B O O O O V", "tags": "101110010000011110111100011001100101111000100010100000101101001000011010121221211211122112111121122211222212222121212122112212211112111222211212111111111111111111111111", "positions_angstrom": [[6.774, 7.675, 11.739], [4.267, 9.809, 9.089], [1.922, 0.751, 12.173], [3.22, 9.193, 19.459], [0.489, 1.556, 12.292], [1.011, 0.326, 7.042], [6.202, 9.382, 7.169], [7.294, 0.302, 12.201], [4.406, 6.244, 7.51], [1.91, 1.123, 5.94], [3.037, 5.492, 7.901], [6.726, 3.792, 5.481], [10.164, 8.204, 6.929], [1.058, 6.312, 10.287], [7.751, 1.091, 13.611], [1.907, 9.701, 12.742], [8.821, 3.154, 11.872], [7.624, 4.59, 7.899], [2.374, 8.586, 10.496], [6.0, 10.018, 12.708], [3.016, 1.66, 12.929], [2.432, 0.675, 10.634], [8.337, 10.475, 8.159], [10.288, 6.881, 9.47], [7.386, 8.302, 9.208], [1.78, 3.863, 9.582], [8.27, 9.751, 11.411], [5.408, 3.419, 7.763], [9.9, 5.67, 8.464], [2.642, 8.355, 12.117], [5.748, 8.41, 12.783], [10.489, 1.35, 7.747], [3.357, 1.663, 6.467], [1.649, 4.898, 10.791], [8.288, 2.269, 6.827], [0.681, 4.225, 11.887], [3.135, 5.094, 11.418], [2.931, 4.156, 13.821], [7.92, 8.257, 10.748], [9.252, 4.658, 5.977], [2.946, 2.609, 7.748], [0.332, 9.541, 6.316], [4.248, 8.326, 12.237], [2.288, 4.052, 8.076], [7.985, 3.82, 6.509], [8.599, 2.178, 9.463], [7.767, 2.739, 10.707], [4.647, 9.438, 7.548], [2.723, 9.939, 9.628], [0.233, 6.815, 6.294], [1.908, 10.267, 8.266], [6.268, 4.406, 8.752], [8.918, 1.454, 8.066], [4.84, 5.424, 6.145], [3.468, 2.643, 14.115], [10.433, 8.205, 8.543], [2.265, 6.938, 12.906], [6.697, 3.876, 10.221], [7.622, 9.087, 7.822], [9.216, 7.285, 10.648], [4.16, 0.255, 6.695], [5.475, 5.844, 8.719], [10.313, 3.036, 12.537], [4.175, 7.852, 7.301], [10.364, 5.351, 6.932], [8.543, 8.26, 6.77], [1.026, 4.237, 7.075], [3.249, 5.556, 12.974], [4.701, 5.917, 13.541], [4.233, 2.712, 5.551], [6.862, 1.516, 11.244], [5.255, 3.833, 6.166], [0.796, 7.779, 20.732], [6.648, 0.799, 24.459], [6.703, 2.561, 20.419], [6.651, 4.298, 24.469], [1.397, 0.797, 24.459], [8.897, 0.693, 17.465], [2.692, 9.539, 24.09], [6.108, 0.469, 15.786], [7.025, 6.113, 20.369], [9.418, 2.547, 22.7], [5.516, 7.775, 20.877], [5.643, 5.884, 18.817], [7.327, 2.954, 15.692], [9.09, 7.799, 24.511], [6.696, 6.045, 22.507], [4.249, 4.443, 19.205], [7.923, 4.173, 20.05], [6.693, 9.549, 22.502], [1.556, 5.934, 20.331], [2.718, 4.102, 20.434], [5.532, 4.345, 20.894], [5.16, 2.494, 14.118], [6.697, 2.555, 22.505], [5.637, 9.813, 18.923], [9.551, 4.488, 18.846], [1.445, 6.043, 22.507], [2.695, 2.543, 24.093], [6.649, 7.8, 24.46], [7.077, 9.576, 20.373], [0.204, 4.342, 20.774], [7.944, 9.545, 24.086], [4.165, 9.541, 22.7], [0.031, 0.797, 22.986], [7.945, 2.545, 24.09], [3.2, 6.317, 15.819], [7.945, 6.046, 24.092], [2.694, 6.041, 24.095], [0.03, 7.796, 22.986], [3.838, 7.793, 24.517], [4.14, 0.704, 19.325], [3.843, 4.291, 24.519], [0.195, 0.764, 20.911], [5.279, 7.793, 22.989], [9.008, 6.457, 19.319], [4.167, 6.043, 22.706], [1.378, 2.449, 20.321], [1.397, 7.793, 24.462], [0.034, 4.296, 22.99], [7.985, 0.987, 20.017], [4.792, 7.862, 18.992], [9.09, 0.793, 24.51], [9.416, 9.547, 22.694], [8.45, 4.383, 17.178], [3.838, 0.788, 24.513], [1.447, 2.553, 22.506], [9.068, 9.232, 19.411], [0.934, 4.672, 15.723], [3.265, 6.443, 19.396], [5.204, 6.528, 15.361], [5.284, 4.295, 22.993], [0.39, 2.416, 16.209], [1.797, 1.188, 16.883], [2.732, 0.858, 20.75], [4.17, 2.546, 22.706], [1.443, 9.544, 22.503], [9.093, 4.294, 24.513], [5.279, 0.793, 22.987], [8.182, 7.808, 21.018], [1.475, 9.666, 20.371], [1.4, 4.296, 24.468], [6.507, 5.17, 15.961], [9.418, 6.046, 22.703], [8.567, 7.824, 19.586], [1.258, 9.819, 16.015], [5.232, 2.572, 18.988], [3.889, 9.61, 14.886], [0.885, 5.383, 18.415], [7.176, 7.874, 18.984], [1.162, 7.442, 16.844], [10.222, 3.357, 14.126], [1.214, 8.617, 16.406], [6.584, 1.745, 14.76], [6.06, 7.989, 14.318], [1.992, 5.538, 16.79], [10.18, 2.459, 19.018], [0.338, 3.436, 15.344], [3.109, 4.455, 17.438], [9.536, 0.594, 18.894], [5.554, 0.817, 20.908], [0.756, 0.009, 18.549], [7.436, 4.248, 16.318], [2.952, 2.084, 15.514], [4.98, 8.099, 16.848], [2.508, 2.042, 18.568], [3.722, 0.16, 17.252], [4.758, 9.77, 16.183]]}, "structure_after_r2SCAN": {"cell_angstrom": [10.5, 10.5, 30.0], "elements": "O O Si O O Si O Si Si O O O Si O O O O O O O O O O Si O O O O O Si Si O Si Si O O O O Si O O O O Si Si O Si Si Si O O Si Si O Si O O O Si O O O Si O Si O O Si O O O Si O O Hf O O O Hf O Hf O O O O O O Hf O O Hf O O O O O Hf O Hf O Hf O Hf O Hf Hf O Hf Hf Hf O Hf O O Hf O O Hf O Hf O Hf O O O O O O O O Hf Hf O Hf O O O O Hf O Hf O O O B O O O O O O O B V O V O B O V O O B O O O O V", "tags": "101110010000011110111100011001100101111000100010100000101101001000011010121221211211122112111121122211222212222121212122112212211112111222211212111111111111111111111111", "positions_angstrom": [[6.755, 7.687, 11.728], [4.267, 9.809, 9.089], [1.909, 0.808, 12.141], [3.061, 9.353, 19.37], [0.472, 1.601, 12.262], [1.011, 0.326, 7.042], [6.202, 9.382, 7.169], [7.273, 0.318, 12.171], [4.406, 6.244, 7.51], [1.91, 1.123, 5.94], [3.037, 5.492, 7.901], [6.726, 3.792, 5.481], [10.164, 8.204, 6.929], [1.075, 6.334, 10.261], [7.704, 1.13, 13.572], [1.894, 9.765, 12.724], [8.802, 3.18, 11.842], [7.624, 4.59, 7.899], [2.345, 8.623, 10.49], [5.974, 10.042, 12.648], [2.996, 1.74, 12.874], [2.433, 0.709, 10.609], [8.337, 10.475, 8.159], [10.288, 6.881, 9.47], [7.386, 8.302, 9.208], [1.799, 3.865, 9.584], [8.264, 9.757, 11.407], [5.408, 3.419, 7.763], [9.9, 5.67, 8.464], [2.616, 8.409, 12.108], [5.724, 8.439, 12.755], [10.489, 1.35, 7.747], [3.357, 1.663, 6.467], [1.658, 4.92, 10.773], [8.288, 2.269, 6.827], [0.672, 4.261, 11.854], [3.133, 5.146, 11.405], [2.92, 4.229, 13.802], [7.916, 8.261, 10.749], [9.252, 4.658, 5.977], [2.946, 2.609, 7.748], [0.332, 9.541, 6.316], [4.219, 8.373, 12.215], [2.288, 4.052, 8.076], [7.985, 3.82, 6.509], [8.599, 2.178, 9.463], [7.754, 2.746, 10.691], [4.647, 9.438, 7.548], [2.724, 9.96, 9.624], [0.233, 6.815, 6.294], [1.908, 10.267, 8.266], [6.268, 4.406, 8.752], [8.918, 1.454, 8.066], [4.84, 5.424, 6.145], [3.437, 2.709, 14.075], [10.433, 8.205, 8.543], [2.232, 6.994, 12.888], [6.69, 3.888, 10.218], [7.622, 9.087, 7.822], [9.212, 7.284, 10.647], [4.16, 0.255, 6.695], [5.475, 5.844, 8.719], [10.292, 3.08, 12.498], [4.175, 7.852, 7.301], [10.364, 5.351, 6.932], [8.543, 8.26, 6.77], [1.026, 4.237, 7.075], [3.227, 5.626, 12.955], [4.672, 6.006, 13.516], [4.233, 2.712, 5.551], [6.843, 1.52, 11.2], [5.255, 3.833, 6.166], [0.652, 7.938, 20.642], [6.498, 0.964, 24.366], [6.559, 2.72, 20.326], [6.501, 4.463, 24.376], [1.247, 0.962, 24.366], [8.765, 0.871, 17.364], [2.543, 9.704, 23.997], [6.08, 0.585, 15.786], [6.887, 6.274, 20.276], [9.268, 2.712, 22.607], [5.364, 7.934, 20.785], [5.493, 6.042, 18.728], [7.304, 3.063, 15.597], [8.94, 7.964, 24.418], [6.546, 6.21, 22.414], [4.11, 4.592, 19.138], [7.766, 4.321, 19.927], [6.543, 9.714, 22.409], [1.407, 6.097, 20.24], [2.568, 4.269, 20.35], [5.386, 4.508, 20.802], [5.127, 2.54, 14.078], [6.547, 2.72, 22.412], [5.49, 9.964, 18.834], [9.422, 4.642, 18.762], [1.295, 6.208, 22.414], [2.545, 2.708, 24.0], [6.499, 7.965, 24.367], [6.935, 9.739, 20.282], [0.053, 4.509, 20.683], [7.794, 9.71, 23.992], [4.015, 9.706, 22.607], [-0.119, 0.962, 22.892], [7.796, 2.71, 23.996], [3.118, 6.428, 15.749], [7.795, 6.211, 23.999], [2.544, 6.206, 24.002], [-0.12, 7.961, 22.893], [3.688, 7.958, 24.424], [3.994, 0.857, 19.265], [3.693, 4.456, 24.426], [0.038, 0.926, 20.809], [5.129, 7.958, 22.896], [8.865, 6.615, 19.232], [4.018, 6.208, 22.613], [1.238, 2.608, 20.238], [1.247, 7.958, 24.369], [-0.116, 4.461, 22.897], [7.832, 1.159, 19.897], [4.637, 8.012, 18.913], [8.94, 0.958, 24.417], [9.266, 9.712, 22.601], [8.387, 4.528, 17.062], [3.688, 0.953, 24.42], [1.298, 2.718, 22.413], [8.923, 9.403, 19.323], [0.817, 4.847, 15.622], [3.108, 6.593, 19.284], [5.129, 6.636, 15.337], [5.134, 4.46, 22.9], [0.324, 2.587, 16.171], [1.687, 1.324, 16.826], [2.584, 1.007, 20.688], [4.02, 2.71, 22.613], [1.293, 9.709, 22.41], [8.943, 4.459, 24.42], [5.129, 0.958, 22.894], [8.028, 7.974, 20.931], [1.318, 9.823, 20.277], [1.25, 4.46, 24.374], [6.385, 5.237, 15.917], [9.268, 6.211, 22.61], [8.414, 7.988, 19.494], [1.187, 9.963, 15.921], [5.084, 2.73, 18.908], [3.874, 9.764, 14.814], [0.747, 5.533, 18.319], [7.033, 8.033, 18.893], [1.097, 7.599, 16.786], [10.171, 3.436, 14.066], [1.145, 8.771, 16.34], [6.556, 1.819, 14.723], [6.028, 8.061, 14.3], [1.878, 5.68, 16.722], [10.056, 2.619, 18.934], [0.267, 3.587, 15.283], [2.948, 4.565, 17.37], [9.388, 0.757, 18.802], [5.414, 0.974, 20.816], [0.612, 0.163, 18.45], [7.361, 4.355, 16.225], [2.889, 2.166, 15.46], [4.848, 8.23, 16.778], [2.384, 2.179, 18.505], [3.606, 0.287, 17.182], [4.683, 9.912, 16.152]]}, "run_times": ["melt and quench of 2 cells with the learned potential PET-MAD, 64 runs (168 atoms): 3,073 to 8,856 s each on 4 vCPUs (AMD EPYC, Intel Xeon).", "r²SCAN relaxation, 128 runs (168 atoms): 133 to 904 s each on 16 vCPUs (AMD EPYC, Intel Xeon).", "HSE06 single point, 4 runs (168 atoms): 426 to 1,150 s each on 16 vCPUs (AMD EPYC, Intel Xeon)."]}